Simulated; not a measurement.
{"formula": "CeThPt6", "space_group": "P4/mmm", "property": "magnetic ground state among collinear orders", "method": {"name": "r²SCAN", "program": "dft", "known_error": "On compounds of Ce, Yb and the actinides in our tests, it told rightly whether a magnet has a net moment or is an antiferromagnet in 29 of 41, and gave moments to 30 of 43 that have no magnetic order. Its competing phases and elements may have used any of our builds. Put on one zero, their energies agreed within 0.13 meV per atom in nine of ten, but about one magnetic run in fifty ended in another state."}, "notes": ["The moments are spins alone, and a site's is that within a sphere whose radius is about 0.4 of its atom's shortest bond.", "The values with spin–orbit coupling rest on a further run, with no atom moved and the spins started along c. All the others leave it out.", "r²SCAN leaves the 4f electron of trivalent Ce at the Fermi level, which can make an insulator a metal. A partly filled 4f shell has several states in r²SCAN, and a calculation can end in one that is up to 0.1 eV per atom above the lowest.", "r²SCAN can give a metal moments that are too large, or that the real one lacks, and can choose the wrong order.", "The moment on Ce is the spin alone, without the orbital moment, which opposes the spin and is usually larger."], "caution": "Some of these results are doubtful; see the notes after them.", "values": {"magnetic_order": "antiferromagnetic", "kind_of_order_is_decided_in_this_method": true, "net_moment_μB_per_formula_unit": 0.0, "site_moments_μB": {"Ce": [0.52, -0.52]}, "with_spin_orbit": {"sizes_of_spin_moments_μB": {"Ce": 0.39}}, "without_it_on_the_same_k_points": {"sizes_of_spin_moments_μB": {"Ce": 0.52}}, "list_of_orders": [{"order": "the ground state's order (spins opposed in none of the Ce–Ce pairs at 4.19 Å and all at 8.36 Å)", "energy_meV_per_magnetic_atom": -30}, {"order": "spins opposed in half of the Ce–Ce pairs at 4.19 Å and all at 8.36 Å", "energy_meV_per_magnetic_atom": -21}, {"order": "spins opposed in half of the Ce–Ce pairs at 4.19 Å and none at 8.36 Å", "energy_meV_per_magnetic_atom": -9.7}, {"order": "spins opposed in all of the Ce–Ce pairs at 4.19 Å and none at 8.36 Å (0.4 μB on Ce)", "energy_meV_per_magnetic_atom": -4.6}, {"order": "parallel spins", "energy_meV_per_magnetic_atom": 0}]}, "structure": {"cell": {"a": 4.188, "c": 8.367}, "sites": [["Ce", "1a", 0, 0, 0], ["Th", "1b", 0, 0, 0.5], ["Pt", "1c", 0.5, 0.5, 0], ["Pt", "1d", 0.5, 0.5, 0.5], ["Pt", "4i", 0, 0.5, 0.2482]], "relaxed_in": "r²SCAN", "starting_structure": "a calculated one from the Alexandria database"}, "ground_state": {"method": "r²SCAN", "program": "dft", "energy_above_hull_meV_per_atom": 3}, "notes_on_the_results": {"notes": ["By their coarse meshes of k-points, the list's energies can be several meV off.", "Spins are parallel out to 5.92 Å, and opposed in 1/3 of the Ce–Ce pairs at 8.37 Å and in half at 9.36 Å. The spins form alternating (001) layers, 8.4 Å apart.", "This is the lowest state found from seven collinear starts. The list's distances and energies, per Ce, are from rougher runs with fewer k-points, on the structure relaxed from parallel spins. With the two compared states relaxed and with the full k-points, this state lies 27 meV per Ce below parallel spins. The list leaves out further states, from +2.7 up."]}}